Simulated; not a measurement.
{"formula": "RbRhNpSe3", "space_group": "P2_1/m", "property": "relaxed structure and formation energy", "method": {"name": "r²SCAN+rVV10", "program": "dft", "known_error": "On compounds of Pa to Cm in our tests, with or without rVV10, it missed over 50 measured formation enthalpies by 0.07 to 0.08 eV per atom and 147 volumes by 2.2% on average."}, "notes": ["A learned potential took the relaxation's first steps, and DFT finished it. No distortion of lower symmetry was looked for, except any that an order of spins or orbitals brings, so the crystal may be unstable against one.", "The values with spin–orbit coupling rest on a further run, with no atom moved and the spins started along c. All the others leave it out. With Pa to Cm we haven't tested the coupling's effect on the formation energy against measurement, and it can differ much between functionals and between programs.", "The hull is built from a list of measured and predicted phases of these elements, in the same method. Most of those were relaxed by a learned potential and then loosely by DFT, which in a few left the potential's cell as it was.", "In our tests the cohesive energies of 22 transition metals missed by 0.4 eV per atom on average, and a compound carries its elements' errors in proportion.", "In our tests the cohesive energies of Th to Cm missed by up to 1 eV per atom.", "The states at the Fermi level are averaged over about 0.1 eV.", "A label such as Se1 counts that element's sites, in the structure's order.", "The formation energy is relative to bcc Rb, fcc Rh, α-Np and trigonal Se.", "Our list of phases has no other structure of this formula, so none was compared.", "A partly filled 5f shell has several states in r²SCAN, and a calculation can end in one that is up to 0.1 eV per atom above the lowest, with another gap and another ranking of the magnetic orders.", "The moments on neptunium are the spins alone, without the orbital moment, which opposes the spin and is usually as large or larger. The real moments on neptunium, and their order, may be quite different, or they may vanish.", "Neptunium has no stable isotope, so this crystal is radioactive.", "r²SCAN puts the filled 5f levels of neptunium too high and the empty ones too low, which can close a gap.", "r²SCAN+rVV10 can give a metal moments that are too large, or that the real one lacks, and can choose the wrong order."], "structure": {"cell": {"a": 9.258, "b": 4.117, "c": 9.633, "beta": 108.52}, "sites": [["Rb", "2e", 0.1988, 0.25, 0.2391], ["Rh", "2e", 0.0803, 0.25, 0.5886], ["Np", "2e", 0.6773, 0.25, 0.1535], ["Se", "2e", 0.1171, 0.25, 0.8607], ["Se", "2e", 0.5419, 0.25, 0.8388], ["Se", "2e", 0.8043, 0.25, 0.4659]], "relaxed_in": "r²SCAN+rVV10", "before_relaxation": {"source": "a calculated one from the Alexandria database", "space_group": "P2_1/m", "cell": {"a": 9.287, "b": 4.134, "c": 9.82, "beta": 110}, "sites": [["Rb", "2e", 0.2028, 0.25, 0.243], ["Rh", "2e", 0.0826, 0.25, 0.5906], ["Np", "2e", 0.6789, 0.25, 0.1552], ["Se", "2e", 0.1239, 0.25, 0.8608], ["Se", "2e", 0.5375, 0.25, 0.8452], ["Se", "2e", 0.7986, 0.25, 0.4599]]}}, "values": {"formation_energy_eV_per_atom": -1.238, "energy_above_hull_meV_per_atom": 103, "cohesive_energy_eV_per_atom": 4.52, "band_gap_eV": 0.0, "states_at_fermi_level_per_eV_per_atom": 0.32, "unenhanced_sommerfeld_coefficient_mJ_per_K2_per_mol_of_atoms": 0.76, "density_g_per_cm3": 6.32, "volume_Å3_per_atom": 29.02, "magnetic_order": "antiferromagnetic", "kind_of_order_is_decided_in_this_method": true, "net_moment_μB_per_formula_unit": 0.0, "formation_energy_with_spin_orbit_eV_per_atom": -1.221, "band_gap_with_spin_orbit_eV": 0.0, "states_at_fermi_level_with_spin_orbit_per_eV_per_atom": 0.36, "dimensions_of_bonding": 3, "is_polar": false, "nearest_neighbours_Å": {"Rh–Se": 2.45, "Np–Se": 2.84, "Rb–Se": 3.42}, "neighbours": {"Rb": "7 Se at 3.42 to 3.52 Å", "Rh": "4 Se (3 at 2.45 and 1 at 2.53 Å) and 2 Rh at 2.78 Å [RhSe₄ tetrahedron, angles 106 to 114°]", "Np": "6 Se at 2.84 to 2.91 Å [NpSe₆ octahedron]", "Se1": "1 Rh at 2.53 Å, 2 Np at 2.84 Å and 3 Rb (2 at 3.45 and 1 at 3.48 Å)", "Se2": "3 Np (1 at 2.89 and 2 at 2.91 Å) and 2 Rb at 3.42 Å", "Se3": "3 Rh at 2.45 Å, 1 Np at 2.86 Å and 2 Rb at 3.52 Å"}, "shortest_distances_of_other_pairs_Å": {"Rh–Np": 3.45, "Rb–Rh": 3.86}, "lowest_mixture_of_other_formulas": [{"formula": "RbNpSe2", "space_group": "R-3m", "share_of_atoms": 0.667, "formation_energy_eV_per_atom": -1.794, "structure_is_from": "Alexandria"}, {"formula": "Rh2Se3", "space_group": "Pbcn", "share_of_atoms": 0.278, "formation_energy_eV_per_atom": -0.523, "structure_is_from": "the Materials Project"}, {"formula": "Rh", "share_of_atoms": 0.056}], "energy_above_that_mixture_meV_per_atom": 103}, "notes_on_the_results": {"notes": ["Through its 4 Se, Rh shares edges with 2 Rh and 2 Np, and corners with 2 Rh (Rh–Se–Rh 114°) and 1 Np. Through its 6 Se, Np shares edges with 2 Rh and 4 Np, and a corner with 1 Rh. That count leaves out Rb."]}, "run_times": {"relaxation_and_ground_state": ["The learned potential PET-OMat, first guess at the structure, which DFT may not use (12 atoms): 11 s on 4 vCPUs (AMD EPYC).", "r²SCAN+rVV10 single point (12 atoms, 32 k-points, spin-polarised): 2.2 min on 4 vCPUs (AMD EPYC).", "r²SCAN+rVV10 single point, 14 runs (spin-polarised): from 65 s (24 atoms, 50 k-points, light settings) to 12 min (12 atoms, 280 k-points) on 16 vCPUs, summing to 42 min.", "r²SCAN+rVV10 relaxation, 2 runs (spin-polarised): 7.2 min (24 atoms, 60 k-points, 6 steps) and 8.9 min (12 atoms, 120 k-points, 8 steps) on 16 vCPUs.", "r²SCAN+rVV10 single point with band energies (24 atoms, 140 k-points, bands at 110 k-points, spin-polarised): 5.2 min on 16 vCPUs (Intel Xeon).", "r²SCAN+rVV10 single point with density of states (24 atoms, 30 k-points, 240-point k-mesh for the density of states, spin-polarised): 73 s on 16 vCPUs (AMD EPYC).", "r²SCAN+rVV10+SOC single point with density of states, with its SCF unconverged (24 atoms, 30 k-points, 240-point k-mesh for the density of states): 52 min on 16 vCPUs (Intel Xeon).", "r²SCAN+rVV10+SOC single point with density of states (24 atoms, 30 k-points, 240-point k-mesh for the density of states): 46 min on 32 vCPUs (Intel Xeon).", "Together these used 56 vCPU-hours."]}}